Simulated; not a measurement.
{"material": "amorphous SiO₂/largely crystalline HfO₂ with an oxide layer of 75% Lu and 25% Be", "family": "dipole layers between amorphous silica and largely crystalline hafnia", "design": {"dopant": "Lu", "codopant": "Be", "share": 25}, "added_cations_1e14_per_cm2": {"Be": 1.81, "Lu": 5.44}, "method": "Learned potentials made this structure. NEP89 quenched the two films, and PET-MAD relaxed them, and then, with every mass set to 25 u, melted the middle of the stack at 5000 K, held it at 3200 K for 4.5 ps, cooled it to 1400 K in 9 ps and then to 100 K, and relaxed it. r²SCAN at 500 eV (PAW, Γ point, dipole correction) then relaxed it for up to 12 steps, towards 0.12 eV/Å. Atoms tagged 0 stayed where the potentials put them, and those tagged 2 moved as one body. The undoped stacks' and crystalline oxides' values were calculated beforehand in the DFT code, with the same PAW files. A threshold shift is the vacuum step of a blank, which is the same stack with a layer of HfO₂, less this stack's.", "check_against_measurements": "This method missed its check: for six elements, differences between mean shifts were 0.32 V off, where 0.25 was allowed and predicting no change gives 0.44. That supports a large change's direction, and not its size. The other quantities are unchecked. No measured shift was compared for Be. No measured shift was compared for Lu.", "limits": "There is no silicon channel, gate metal or fixed charge, and the layer was put at the interface by hand. The potentials have no explicit long-range electrostatics. PET-MAD's energies favour large dipoles more than r²SCAN's do, so it probably exaggerates differences between layers. The slab's free faces can set its gap. The melt's height is fixed by an assumed volume for each oxide, which the added thickness mostly repeats.", "note": "This is one small glass. Its step scatters from glass to glass by 0.6 to 1.2 V, depending on the layer, so only the mean of many is a prediction. A state's shares are as the DFT code divides it among the atoms, and another division would give other shares.", "zero_of_the_shifts": "The blank only adds HfO₂ to HfO₂, which should shift nothing, yet its vacuum step lies 0.26 ± 0.05 V from that of the stack with no layer, for an unknown cause. So the zero of these shifts is unsure by about that much, and those from the blank were mostly more negative than the measured ones. This layer's mean shift is negative from the blank and positive from the stack with no layer, so the calculation doesn't show which way it moves a threshold.", "threshold_shift_of_all_cells_V": {"mean": -0.246, "standard_error": 0.077, "cells": 128, "mean_from_the_stack_with_no_layer": 0.019}, "r2SCAN": {"vacuum_step_hafnia_less_silica_eV": -2.813, "slab_gap_eV": 3.283, "highest_filled_state_shares": {"O": 0.94, "Si": 0.06, "Hf": 0.0, "Lu": 0.0, "Be": 0.0}, "lowest_empty_state_shares": {"O": 0.4, "Si": 0.0, "Hf": 0.6, "Lu": 0.0, "Be": 0.0}, "threshold_shift_V": 2.046, "largest_force_left_eV_per_angstrom": 0.074, "dopants": {"Be": {"effective_coordination_number": 3.92, "oxygen_bond_angstrom": 1.634, "share_of_its_oxygens_on_Si": 0.86, "share_of_its_oxygens_on_Hf": 0.57}, "Lu": {"effective_coordination_number": 5.0, "oxygen_bond_angstrom": 2.22, "share_of_its_oxygens_on_Si": 0.62, "share_of_its_oxygens_on_Hf": 0.58}}, "Si_O_Si_bridges": 37, "oxygens_on_one_Si": 23, "O_O_bonds": 0}, "structure_from_the_learned_potentials": {"cell_angstrom": [10.5, 10.5, 29.0], "elements": "O Si Si O O Si Si O O Si O O O O O O Si Si O O O O O Si O O O O O Si O O Si Si Si O O O O O Si O Si O O Si O Si O O O O O O Si Si Si O Si O Si O O O O O Si Si Si O O O O O Hf O O O O O Hf O Hf O Hf O O O O Hf O O O O O Hf O Hf Hf O Hf O O Hf Hf O O O O Hf O O Hf O O Hf Hf O Hf Hf O Hf Hf O O O Hf O O O O Hf O Hf O O Hf Hf O O O O O O Lu O Lu Lu O Be Lu O Lu Lu O O O Be O O O O O", "tags": "1000100101101101111100110000111110100111001011001001100111001011001001112222122121212212112222211222212112121122122112121111112121122112221111111111111111111111111", "positions_angstrom": [[2.629, 10.148, 14.039], [0.858, 0.258, 6.849], [0.683, 7.931, 6.501], [0.767, 7.976, 8.131], [8.445, 1.283, 15.508], [5.648, 7.048, 6.756], [1.409, 3.101, 6.914], [2.839, 2.399, 13.593], [6.904, 7.275, 5.703], [4.87, 10.424, 10.935], [2.058, 8.898, 10.297], [8.52, 2.298, 8.376], [5.381, 10.424, 9.452], [7.673, 2.152, 13.221], [2.857, 6.079, 8.221], [1.391, 2.505, 11.124], [2.331, 3.85, 14.187], [7.537, 2.458, 14.802], [6.657, 6.573, 11.786], [3.39, 6.636, 10.667], [10.346, 3.455, 6.656], [1.143, 9.414, 5.967], [4.321, 8.998, 11.548], [9.62, 9.258, 11.65], [4.306, 6.373, 6.1], [8.108, 4.556, 7.155], [7.948, 8.412, 7.788], [8.141, 2.042, 5.903], [8.598, 10.375, 12.312], [8.172, 2.982, 9.761], [5.472, 4.239, 12.486], [8.866, 7.841, 11.556], [6.295, 8.915, 16.167], [8.178, 8.204, 6.167], [7.49, 1.04, 12.084], [1.36, 10.481, 8.372], [1.685, 6.778, 5.973], [3.749, 1.014, 11.567], [6.892, 8.556, 9.879], [0.324, 9.503, 12.757], [8.206, 0.493, 6.457], [6.148, 6.028, 7.904], [5.807, 5.744, 12.89], [6.993, 0.261, 7.552], [0.443, 0.991, 14.78], [3.038, 8.071, 11.267], [1.627, 2.932, 8.501], [8.802, 3.104, 6.98], [10.129, 9.618, 10.154], [5.395, 8.51, 7.485], [6.852, 3.969, 9.406], [9.684, 3.556, 10.123], [1.347, 4.994, 10.081], [9.749, 0.4, 6.971], [2.838, 5.842, 6.627], [0.84, 3.448, 9.925], [7.586, 7.303, 10.616], [3.84, 4.206, 9.847], [6.639, 9.308, 8.22], [1.596, 1.596, 6.281], [1.094, 7.057, 15.734], [2.412, 4.269, 6.341], [6.378, 5.856, 14.497], [7.684, 1.816, 10.72], [9.667, 7.594, 5.978], [8.064, 9.692, 5.462], [2.876, 5.446, 9.681], [0.899, 9.18, 9.222], [7.376, 5.182, 8.472], [8.137, 6.174, 9.549], [10.084, 6.348, 18.622], [8.362, 3.788, 15.283], [4.729, 6.341, 21.727], [4.399, 8.091, 23.538], [3.25, 9.841, 23.112], [7.208, 4.591, 23.491], [9.364, 3.026, 17.741], [9.652, 8.094, 23.535], [7.25, 9.845, 21.532], [2.46, 4.803, 12.881], [0.586, 1.092, 22.005], [10.111, 6.486, 15.508], [5.843, 4.591, 22.013], [0.96, 8.316, 19.865], [3.253, 2.841, 23.109], [1.955, 4.597, 23.488], [0.61, 1.02, 19.88], [7.256, 6.335, 21.53], [3.477, 7.271, 19.144], [4.429, 6.242, 15.403], [4.726, 2.841, 21.719], [4.725, 9.844, 21.727], [9.978, 6.345, 21.722], [1.954, 1.092, 23.478], [9.651, 4.597, 23.538], [10.291, 9.892, 18.918], [1.242, 4.448, 19.691], [8.506, 6.342, 23.115], [5.841, 1.094, 22.016], [9.649, 1.087, 23.533], [8.505, 2.842, 23.12], [1.998, 9.871, 17.934], [2.001, 2.845, 21.525], [1.864, 0.232, 16.137], [1.71, 2.536, 19.102], [7.256, 2.842, 21.533], [3.304, 1.3, 19.686], [9.977, 2.846, 21.729], [8.599, 0.722, 19.228], [10.14, 2.582, 15.959], [9.971, 9.842, 21.717], [7.21, 8.091, 23.483], [5.235, 6.403, 18.688], [2.001, 9.839, 21.524], [2.005, 6.341, 21.525], [8.005, 2.709, 19.056], [1.495, 6.419, 19.114], [4.395, 1.096, 23.537], [4.631, 3.072, 16.518], [3.253, 6.34, 23.113], [4.959, 5.165, 17.037], [7.104, 9.818, 19.369], [8.436, 6.395, 19.558], [2.4, 6.529, 14.84], [8.726, 8.596, 19.385], [3.591, 4.24, 15.198], [0.592, 4.596, 22.01], [2.23, 7.755, 12.658], [1.958, 8.094, 23.482], [1.216, 1.955, 17.186], [6.015, 0.37, 12.154], [8.504, 9.841, 23.114], [7.207, 1.096, 23.492], [4.79, 2.684, 19.542], [5.974, 8.072, 19.838], [4.398, 4.587, 23.532], [0.59, 8.095, 22.007], [5.839, 8.093, 22.013], [6.452, 9.793, 17.518], [3.441, 3.295, 18.174], [5.355, 4.693, 19.869], [6.003, 1.078, 19.943], [10.126, 10.085, 16.99], [3.644, 1.304, 16.051], [8.107, 6.06, 15.91], [4.395, 6.509, 13.341], [9.377, 9.803, 15.105], [1.566, 0.98, 12.602], [8.394, 4.446, 19.849], [1.633, 8.879, 13.658], [4.538, 0.662, 14.062], [6.164, 2.784, 17.999], [3.802, 3.289, 11.637], [3.049, 9.472, 19.642], [1.75, 6.795, 17.183], [7.776, 8.314, 15.715], [5.22, 7.691, 16.592], [2.752, 6.35, 13.234], [1.006, 8.656, 15.194], [5.944, 2.376, 15.102], [0.922, 3.764, 14.943], [7.253, 6.308, 17.97], [5.684, 9.723, 14.941]]}, "structure_after_r2SCAN": {"cell_angstrom": [10.5, 10.5, 29.0], "elements": "O Si Si O O Si Si O O Si O O O O O O Si Si O O O O O Si O O O O O Si O O Si Si Si O O O O O Si O Si O O Si O Si O O O O O O Si Si Si O Si O Si O O O O O Si Si Si O O O O O Hf O O O O O Hf O Hf O Hf O O O O Hf O O O O O Hf O Hf Hf O Hf O O Hf Hf O O O O Hf O O Hf O O Hf Hf O Hf Hf O Hf Hf O O O Hf O O O O Hf O Hf O O Hf Hf O O O O O O Lu O Lu Lu O Be Lu O Lu Lu O O O Be O O O O O", "tags": "1000100101101101111100110000111110100111001011001001100111001011001001112222122121212212112222211222212112121122122112121111112121122112221111111111111111111111111", "positions_angstrom": [[2.783, 9.88, 13.881], [0.858, 0.258, 6.849], [0.683, 7.931, 6.501], [0.767, 7.976, 8.131], [8.646, 0.994, 15.263], [5.648, 7.048, 6.756], [1.409, 3.101, 6.914], [2.996, 2.132, 13.438], [6.904, 7.275, 5.703], [4.962, 10.252, 10.83], [2.069, 8.863, 10.318], [8.52, 2.298, 8.376], [5.461, 10.288, 9.348], [7.855, 2.061, 13.046], [2.857, 6.079, 8.221], [1.421, 2.379, 11.075], [2.514, 3.581, 14.048], [7.741, 2.207, 14.644], [6.767, 6.396, 11.688], [3.482, 6.532, 10.586], [10.346, 3.455, 6.656], [1.143, 9.414, 5.967], [4.409, 8.846, 11.468], [9.664, 9.109, 11.634], [4.306, 6.373, 6.1], [8.108, 4.556, 7.155], [7.948, 8.412, 7.788], [8.141, 2.042, 5.903], [8.648, 10.234, 12.263], [8.174, 2.968, 9.757], [5.604, 4.006, 12.289], [8.96, 7.681, 11.534], [6.519, 8.579, 15.982], [8.178, 8.204, 6.167], [7.577, 0.919, 11.96], [1.36, 10.481, 8.372], [1.685, 6.778, 5.973], [3.799, 0.812, 11.361], [6.975, 8.507, 9.93], [0.347, 9.256, 12.772], [8.206, 0.493, 6.457], [6.148, 6.028, 7.904], [5.941, 5.498, 12.734], [6.993, 0.261, 7.552], [0.659, 0.734, 14.607], [3.097, 7.949, 11.185], [1.627, 2.932, 8.501], [8.802, 3.104, 6.98], [10.154, 9.599, 10.176], [5.395, 8.51, 7.485], [6.852, 3.969, 9.406], [9.69, 3.504, 10.171], [1.382, 4.926, 10.113], [9.749, 0.4, 6.971], [2.838, 5.842, 6.627], [0.846, 3.39, 9.935], [7.666, 7.216, 10.576], [3.855, 4.1, 9.731], [6.639, 9.308, 8.22], [1.596, 1.596, 6.281], [1.337, 6.757, 15.603], [2.412, 4.269, 6.341], [6.538, 5.525, 14.326], [7.686, 1.697, 10.597], [9.667, 7.594, 5.978], [8.064, 9.692, 5.462], [2.897, 5.35, 9.632], [0.899, 9.18, 9.222], [7.376, 5.182, 8.472], [8.231, 6.14, 9.479], [10.482, 5.834, 18.458], [8.571, 3.51, 15.172], [5.213, 5.845, 21.522], [4.883, 7.595, 23.333], [3.734, 9.345, 22.907], [7.692, 4.095, 23.286], [9.601, 2.557, 17.572], [10.136, 7.598, 23.33], [7.734, 9.348, 21.327], [2.644, 4.555, 12.755], [1.071, 0.595, 21.8], [10.356, 6.195, 15.386], [6.327, 4.094, 21.808], [1.376, 7.838, 19.664], [3.737, 2.345, 22.904], [2.44, 4.1, 23.283], [1.05, 0.527, 19.694], [7.74, 5.839, 21.325], [3.884, 6.82, 18.94], [4.621, 5.905, 15.261], [5.21, 2.345, 21.514], [5.209, 9.348, 21.522], [10.462, 5.849, 21.517], [2.438, 0.595, 23.273], [10.135, 4.1, 23.333], [10.671, 9.472, 18.667], [1.591, 3.979, 19.567], [8.99, 5.846, 22.91], [6.325, 0.597, 21.812], [10.133, 0.591, 23.328], [8.989, 2.346, 22.915], [2.234, 9.463, 17.71], [2.485, 2.349, 21.32], [2.056, -0.096, 15.938], [2.061, 2.098, 18.901], [7.741, 2.346, 21.329], [3.704, 0.785, 19.402], [10.461, 2.349, 21.525], [9.005, 0.255, 19.061], [10.373, 2.268, 15.78], [10.455, 9.345, 21.512], [7.694, 7.595, 23.279], [5.624, 5.91, 18.524], [2.485, 9.342, 21.32], [2.489, 5.845, 21.32], [8.287, 2.223, 18.896], [1.881, 5.959, 18.932], [4.88, 0.6, 23.333], [4.861, 2.723, 16.352], [3.737, 5.844, 22.908], [5.242, 4.782, 16.865], [7.525, 9.336, 19.162], [8.813, 5.918, 19.328], [2.609, 6.234, 14.69], [9.147, 8.133, 19.081], [3.774, 3.923, 15.08], [1.076, 4.099, 21.806], [2.335, 7.539, 12.571], [2.442, 7.597, 23.277], [1.475, 1.634, 17.015], [6.093, 0.25, 12.049], [8.988, 9.345, 22.909], [7.691, 0.6, 23.288], [5.149, 2.191, 19.346], [6.468, 7.553, 19.652], [4.882, 4.091, 23.328], [1.075, 7.599, 21.802], [6.323, 7.596, 21.808], [6.737, 9.398, 17.366], [3.76, 2.926, 18.075], [5.773, 4.201, 19.684], [6.464, 0.638, 19.74], [10.385, 9.843, 16.768], [3.85, 0.984, 15.89], [8.33, 5.751, 15.668], [4.554, 6.272, 13.216], [9.576, 9.521, 14.882], [1.724, 0.74, 12.399], [8.716, 3.982, 19.633], [1.77, 8.633, 13.568], [4.698, 0.367, 13.928], [6.442, 2.326, 17.782], [3.909, 3.078, 11.46], [3.387, 9.023, 19.359], [2.054, 6.475, 17.027], [7.991, 8.017, 15.467], [5.506, 7.322, 16.411], [2.929, 6.112, 13.096], [1.24, 8.359, 15.093], [6.149, 2.07, 14.924], [1.113, 3.519, 14.823], [7.614, 5.87, 17.742], [5.837, 9.425, 14.82]]}, "run_times": ["melt and quench of 2 cells with the learned potential PET-MAD, 64 runs (163 atoms): 2,660 to 5,688 s each on 4 vCPUs (AMD EPYC, Intel Xeon).", "r²SCAN relaxation, 128 runs (163 atoms): 134 to 571 s each on 16 vCPUs (AMD EPYC, Intel Xeon).", "HSE06 single point, 4 runs (163 atoms): 427 to 854 s each on 16 vCPUs (AMD EPYC, Intel Xeon)."]}